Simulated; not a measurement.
{"formula": "Cu2PtS4", "space_group": "Imma", "property": "orbital make-up of the electronic states", "method": {"name": "r²SCAN, with Löwdin's projections of the states", "program": "our DFT code", "known_error": "In our tests on 61 crystals, our DFT code and VASP agreed within 0.05 eV on a centre and 1 point on a share nine times in ten, but another choice of orbitals often changes a share by 10 to 60% of itself, and typically moves a centre by 0.1 eV, or by 0.3 for an early metal's d and 0.7 for a metal's p."}, "notes": ["Our DFT code projects the states on free atoms' orbitals, made orthogonal by Löwdin's method, and our own script averages over energy, so counts and shares are approximate.", "A shell's centre is the mean energy of the middle 80% of its filled states, over all its element's atoms, and its marks are the means around their 10% and 90% points. Its count includes its share of the bonds, so a formally empty shell has one too.", "Energies are from the Fermi level, and states are counted down to −12 eV, or −17 for S 3p. A shell may have gaps between its marks, so its centre is a mean and needn't be a level. Weight in a distant band can pull a mark far out, and the centre too.", "Densities of states are of both spins, and are converged to about 5%, except beside narrow peaks and in dips. Those at the Fermi level are averaged over about 0.1 eV, so beside a steep edge they take in its tail.", "The rest of the states lies in shells that aren't named, such as most elements' outer s, or in no orbital, as between the atoms. Most metals' empty p shells aren't projected on, so their neighbours' counts and shares take in part of that weight.", "These states are calculated without spin–orbit coupling, which would split Pt 5d."], "values": {"filled_shells": {"Cu 3d": {"electrons_per_atom": 9.5, "centre_eV": -2.78, "lower_mark_eV": -4.5, "upper_mark_eV": -1.3}, "Pt 5d": {"electrons_per_atom": 8.2, "centre_eV": -4.43, "lower_mark_eV": -6.4, "upper_mark_eV": -2.0}, "S 3p": {"electrons_per_atom": 4.6, "centre_eV": -3.78, "lower_mark_eV": -6.5, "upper_mark_eV": -0.7}}, "states_at_the_fermi_level_per_eV_per_atom": 0.39, "mean_states_per_eV_per_atom_in_ranges_from_the_fermi_level": {"−1.5 to 0 eV": 0.64, "−0.3 to 0 eV": 0.63, "0 to 0.3 eV": 0.37, "0 to 1.5 eV": 0.29}, "shares_at_the_fermi_level_percent": {"S 3p": 60, "Cu 3d": 31, "Pt 5d": 3, "the rest": 5}, "states_at_the_fermi_level_per_eV_per_atom_of_its_element": {"Cu 3d": 0.43, "Pt 5d": 0.092, "S 3p": 0.42}}, "structure": {"cell": {"a": 6.698, "b": 6.943, "c": 10.33}, "sites": [["Cu", "4c", 0.25, 0.25, 0.25], ["Cu", "4e", 0, 0.25, 0.6518], ["Pt", "4a", 0, 0, 0], ["S", "8h", 0, 0.0228, 0.2296], ["S", "8i", 0.2438, 0.25, -0.0012]], "relaxed_in": "r²SCAN", "starting_structure": "a calculated one from the Alexandria database"}, "ground_state": {"method": "r²SCAN", "program": "our DFT code", "energy_above_hull_meV_per_atom": 43, "magnetic_order": "none"}, "notes_on_the_results": {"notes": ["Within 1.5 eV of the Fermi level the density of states, per eV and atom and averaged over about 0.1 eV, is highest (0.94) at the lower end of that range. Within 1.5 eV of the Fermi level it is lowest (0.21) at +0.95 eV."]}, "run_times": {"this_property": ["Our DFT code, r²SCAN single point with density of states (14 atoms, 7×7×7 k-mesh, 13×13×13 k-mesh for the density of states): 97 s on 16 vCPUs (Intel Xeon)."]}}